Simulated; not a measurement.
{"series": "XPS lines: the N vacancy in a stack of Al₂O₃ on Al₀.₂₅Ga₀.₇₅N(0001), by its depth at interface 1, the Ga face, (0001), of Al₀.₂₅Ga₀.₇₅N under Al₂O₃", "what_changes": "its depth. The atom with the hole differs too, as each member says", "about": "These values are gathered from the members' own records, and the series may have further members that aren't given here. A pair of members is compared in the methods that have both. The methods disagree on it if two put it in opposite orders, each by more than any stated margin, and it's otherwise too close to tell if one is within that margin. Signs are counted likewise. A percentage is null where the mean size is within the margin. Agreement between methods doesn't show that they're right.", "quantities": [{"quantity": "the change that the defect makes in an atom's Al 2p binding energy, in eV, with the defect in charge −1", "methods_and_checks": ["XPS binding energies by ΔSCF in VASP 6.6.1, with plane waves to 420 eV and PAW potentials, in the screened hybrid HSE06, the meta-GGA r²SCAN and the GGA PBEsol, each self-consistent. A binding energy is the total energy with one core electron taken from one atom, less the ground state's, with the atoms held. The valence electrons relax about the hole. The hole is spherical and has no spin, and the other core electrons are frozen, so there are no multiplets, spin–orbit splittings, satellites or widths. The structures were relaxed beforehand in our DFT code's HSE06. The runs have the one k-point (¼, ¼, ¼). The electron leaves the cell, and the hole's periodic images are removed by this study's own solution of Komsa and Pasquarello's model, with the layers' calculated optical permittivities. That leaves a lone hole at its nearest interface, with the thick layer on each side going on for ever, and with any layer of under 8.5 Å between them as it is. No layer has free carriers. The defect has the lowest form that a search found near its site, from starts that were built by rule or proposed by learned potentials. It's named as it was built, and its bonds show what it became. Only a few of the added and near atoms have a hole. Most near ones were picked for a bond to an added atom or for the largest change of their potential in our DFT code, so they aren't typical. Each charge has the spin that a search for lower electronic states found in our DFT code, and keeps it with the hole. Of the charges that stayed at the defect, those given are up to three that HSE06 has lowest as the Fermi level crosses the gap of Al₀.₂₅Ga₀.₇₅N, with the one at its top, and the neutral one of a bare O vacancy. None under −4 was tried, and those over +4 only for some impurities and added protons. The defect's own images are removed by that model too, with static permittivities, and its cell is lined up with the clean stack at the far atoms. Each binding energy is calculated as a difference from the same line in a gas, and put on an absolute scale by the measured Al 2p at 79.33 eV in Al(C₅H₇O₂)₃ (as given in Schaaf, Lawrence Berkeley Laboratory preprint LBL-4176, 1975, on an old scale that is probably about 0.2 eV low). A shift uses no measured value. The valence edge of Al₀.₂₅Ga₀.₇₅N is its bulk's, at the layer's middle in the clean stack, in each functional's own bands, and a crystal's includes spin–orbit coupling. Its distance from this cell's last filled level is our DFT code's, with r²SCAN's for PBEsol. A measurement from the Fermi level is higher by that level's height over the edge. Against measurements, this study's HSE06 values (r²SCAN's at metals) were off on average by 0.32 eV (28.4%) in 55 shifts of atoms at interfaces or defects (with the right sign in 50 of the 51 of 0.3 eV or more), 0.33 eV (12.1%) in 16 shifts between layers (with the right sign in 16 of the 16 of 0.3 eV or more) and 0.42 eV (42% of a typical shift of 1 eV) in 38 lines counted from another element's or from a metal's Fermi level. Our marks are 25% with nine right signs in ten for each of the first two groups, and 0.5 eV for the third. By those, the first misses. Without GeO₂'s values, whose miss led us to change Ge's PAW file, the first group was 0.29 eV (26.6%) off, and the first misses. 49 more measured values have no calculated one. A measured peak's assignment to a bonding is itself often inferred, and some were measured on another shell, as Ga's and Ge's 3d. As a test of the frozen core, HSE06's shifts between gas molecules were set against all-electron ΔSCF in PySCF: Al 2p was, on average over 2 shifts, 0.15 eV (12%) off. Each value is one atom's, in one small model, and atoms of one bonding differ by a few tenths of an eV in a glass. The core is frozen but for the hole."], "members": [{"member": "a vacancy of N (built at N92), 4.0 Å into the Al₀.₂₅Ga₀.₇₅N from interface 1: Al108, 1.8 Å from the defect's centre, with bonds to three N and one Ga", "HSE06": -0.58, "r²SCAN": -0.58, "PBEsol": -0.49}, {"member": "a vacancy of N (built at N65), 6.1 Å into the Al₀.₂₅Ga₀.₇₅N from interface 2: Al83, 1.8 Å from the defect's centre, with bonds to three N and one Ga", "HSE06": -0.62, "r²SCAN": -0.62, "PBEsol": -0.52}], "agreement": {"margin": 0.1, "all methods": {"on_each_member's_sign": {"agree": 2, "disagree": 0}, "on_each_pair's_order": {"agree": 0, "disagree": 0, "too_close_to_tell": 1}}, "r²SCAN against HSE06": {"on_each_member's_sign": {"agree": 2, "disagree": 0}, "on_each_pair's_order": {"agree": 0, "disagree": 0, "too_close_to_tell": 1}, "mean_difference": 0.0, "mean_absolute_difference_as_percent_of_the_mean_size": 0.0, "mean_absolute_difference_in_changes_between_members_as_percent_of_their_mean_size": null}, "PBEsol against HSE06": {"on_each_member's_sign": {"agree": 2, "disagree": 0}, "on_each_pair's_order": {"agree": 0, "disagree": 0, "too_close_to_tell": 1}, "mean_difference": 0.095, "mean_absolute_difference_as_percent_of_the_mean_size": 15.8, "mean_absolute_difference_in_changes_between_members_as_percent_of_their_mean_size": null}}}, {"quantity": "the change that the defect makes in an atom's Al 2p binding energy, in eV, with the defect in charge 0", "methods_and_checks": ["XPS binding energies by ΔSCF in VASP 6.6.1, with plane waves to 420 eV and PAW potentials, in the screened hybrid HSE06, the meta-GGA r²SCAN and the GGA PBEsol, each self-consistent. A binding energy is the total energy with one core electron taken from one atom, less the ground state's, with the atoms held. The valence electrons relax about the hole. The hole is spherical and has no spin, and the other core electrons are frozen, so there are no multiplets, spin–orbit splittings, satellites or widths. The structures were relaxed beforehand in our DFT code's HSE06. The runs have the one k-point (¼, ¼, ¼). The electron leaves the cell, and the hole's periodic images are removed by this study's own solution of Komsa and Pasquarello's model, with the layers' calculated optical permittivities. That leaves a lone hole at its nearest interface, with the thick layer on each side going on for ever, and with any layer of under 8.5 Å between them as it is. No layer has free carriers. The defect has the lowest form that a search found near its site, from starts that were built by rule or proposed by learned potentials. It's named as it was built, and its bonds show what it became. Only a few of the added and near atoms have a hole. Most near ones were picked for a bond to an added atom or for the largest change of their potential in our DFT code, so they aren't typical. Each charge has the spin that a search for lower electronic states found in our DFT code, and keeps it with the hole. Of the charges that stayed at the defect, those given are up to three that HSE06 has lowest as the Fermi level crosses the gap of Al₀.₂₅Ga₀.₇₅N, with the one at its top, and the neutral one of a bare O vacancy. None under −4 was tried, and those over +4 only for some impurities and added protons. The defect's own images are removed by that model too, with static permittivities, and its cell is lined up with the clean stack at the far atoms. Each binding energy is calculated as a difference from the same line in a gas, and put on an absolute scale by the measured Al 2p at 79.33 eV in Al(C₅H₇O₂)₃ (as given in Schaaf, Lawrence Berkeley Laboratory preprint LBL-4176, 1975, on an old scale that is probably about 0.2 eV low). A shift uses no measured value. The valence edge of Al₀.₂₅Ga₀.₇₅N is its bulk's, at the layer's middle in the clean stack, in each functional's own bands, and a crystal's includes spin–orbit coupling. Its distance from this cell's last filled level is our DFT code's, with r²SCAN's for PBEsol. A measurement from the Fermi level is higher by that level's height over the edge. Against measurements, this study's HSE06 values (r²SCAN's at metals) were off on average by 0.32 eV (28.4%) in 55 shifts of atoms at interfaces or defects (with the right sign in 50 of the 51 of 0.3 eV or more), 0.33 eV (12.1%) in 16 shifts between layers (with the right sign in 16 of the 16 of 0.3 eV or more) and 0.42 eV (42% of a typical shift of 1 eV) in 38 lines counted from another element's or from a metal's Fermi level. Our marks are 25% with nine right signs in ten for each of the first two groups, and 0.5 eV for the third. By those, the first misses. Without GeO₂'s values, whose miss led us to change Ge's PAW file, the first group was 0.29 eV (26.6%) off, and the first misses. 49 more measured values have no calculated one. A measured peak's assignment to a bonding is itself often inferred, and some were measured on another shell, as Ga's and Ge's 3d. As a test of the frozen core, HSE06's shifts between gas molecules were set against all-electron ΔSCF in PySCF: Al 2p was, on average over 2 shifts, 0.15 eV (12%) off. Each value is one atom's, in one small model, and atoms of one bonding differ by a few tenths of an eV in a glass. The core is frozen but for the hole."], "members": [{"member": "a vacancy of N (built at N92), 4.0 Å into the Al₀.₂₅Ga₀.₇₅N from interface 1: Al108, 1.9 Å from the defect's centre, with bonds to three N", "note": "In HSE06, r²SCAN and PBEsol the hole on Al108 in charge 0 moves the unpaired electrons among the defect's atoms, which is counted in its screening, though sudden photoemission need not do that.", "HSE06": 0.03, "r²SCAN": 0.0, "PBEsol": 0.07}, {"member": "a vacancy of N (built at N65), 6.1 Å into the Al₀.₂₅Ga₀.₇₅N from interface 2: Al83, 1.9 Å from the defect's centre, with bonds to three N", "note": "In HSE06, r²SCAN and PBEsol the hole on Al83 in charge 0 moves the unpaired electrons among the defect's atoms, which is counted in its screening, though sudden photoemission need not do that.", "HSE06": 0.18, "r²SCAN": 0.14, "PBEsol": 0.18}], "agreement": {"margin": 0.1, "all methods": {"on_each_member's_sign": {"agree": 1, "disagree": 0, "too_close_to_tell": 1}, "on_each_pair's_order": {"agree": 1, "disagree": 0}}, "r²SCAN against HSE06": {"on_each_member's_sign": {"agree": 1, "disagree": 0, "too_close_to_tell": 1}, "on_each_pair's_order": {"agree": 1, "disagree": 0}, "mean_difference": -0.035, "mean_absolute_difference_as_percent_of_the_mean_size": 33.3, "mean_absolute_difference_in_changes_between_members_as_percent_of_their_mean_size": 6.7}, "PBEsol against HSE06": {"on_each_member's_sign": {"agree": 1, "disagree": 0, "too_close_to_tell": 1}, "on_each_pair's_order": {"agree": 1, "disagree": 0}, "mean_difference": 0.02, "mean_absolute_difference_as_percent_of_the_mean_size": 19.0, "mean_absolute_difference_in_changes_between_members_as_percent_of_their_mean_size": 26.7}}}, {"quantity": "the change that the defect makes in an atom's Al 2p binding energy, in eV, with the defect in charge +1", "methods_and_checks": ["XPS binding energies by ΔSCF in VASP 6.6.1, with plane waves to 420 eV and PAW potentials, in the screened hybrid HSE06, the meta-GGA r²SCAN and the GGA PBEsol, each self-consistent. A binding energy is the total energy with one core electron taken from one atom, less the ground state's, with the atoms held. The valence electrons relax about the hole. The hole is spherical and has no spin, and the other core electrons are frozen, so there are no multiplets, spin–orbit splittings, satellites or widths. The structures were relaxed beforehand in our DFT code's HSE06. The runs have the one k-point (¼, ¼, ¼). The electron leaves the cell, and the hole's periodic images are removed by this study's own solution of Komsa and Pasquarello's model, with the layers' calculated optical permittivities. That leaves a lone hole at its nearest interface, with the thick layer on each side going on for ever, and with any layer of under 8.5 Å between them as it is. No layer has free carriers. The defect has the lowest form that a search found near its site, from starts that were built by rule or proposed by learned potentials. It's named as it was built, and its bonds show what it became. Only a few of the added and near atoms have a hole. Most near ones were picked for a bond to an added atom or for the largest change of their potential in our DFT code, so they aren't typical. Each charge has the spin that a search for lower electronic states found in our DFT code, and keeps it with the hole. Of the charges that stayed at the defect, those given are up to three that HSE06 has lowest as the Fermi level crosses the gap of Al₀.₂₅Ga₀.₇₅N, with the one at its top, and the neutral one of a bare O vacancy. None under −4 was tried, and those over +4 only for some impurities and added protons. The defect's own images are removed by that model too, with static permittivities, and its cell is lined up with the clean stack at the far atoms. Each binding energy is calculated as a difference from the same line in a gas, and put on an absolute scale by the measured Al 2p at 79.33 eV in Al(C₅H₇O₂)₃ (as given in Schaaf, Lawrence Berkeley Laboratory preprint LBL-4176, 1975, on an old scale that is probably about 0.2 eV low). A shift uses no measured value. The valence edge of Al₀.₂₅Ga₀.₇₅N is its bulk's, at the layer's middle in the clean stack, in each functional's own bands, and a crystal's includes spin–orbit coupling. Its distance from this cell's last filled level is our DFT code's, with r²SCAN's for PBEsol. A measurement from the Fermi level is higher by that level's height over the edge. Against measurements, this study's HSE06 values (r²SCAN's at metals) were off on average by 0.32 eV (28.4%) in 55 shifts of atoms at interfaces or defects (with the right sign in 50 of the 51 of 0.3 eV or more), 0.33 eV (12.1%) in 16 shifts between layers (with the right sign in 16 of the 16 of 0.3 eV or more) and 0.42 eV (42% of a typical shift of 1 eV) in 38 lines counted from another element's or from a metal's Fermi level. Our marks are 25% with nine right signs in ten for each of the first two groups, and 0.5 eV for the third. By those, the first misses. Without GeO₂'s values, whose miss led us to change Ge's PAW file, the first group was 0.29 eV (26.6%) off, and the first misses. 49 more measured values have no calculated one. A measured peak's assignment to a bonding is itself often inferred, and some were measured on another shell, as Ga's and Ge's 3d. As a test of the frozen core, HSE06's shifts between gas molecules were set against all-electron ΔSCF in PySCF: Al 2p was, on average over 2 shifts, 0.15 eV (12%) off. Each value is one atom's, in one small model, and atoms of one bonding differ by a few tenths of an eV in a glass. The core is frozen but for the hole."], "members": [{"member": "a vacancy of N (built at N92), 4.0 Å into the Al₀.₂₅Ga₀.₇₅N from interface 1: Al108, 2.0 Å from the defect's centre, with bonds to three N", "HSE06": 0.76, "r²SCAN": 0.67, "PBEsol": 0.68}, {"member": "a vacancy of N (built at N122), 1.5 Å into the Al₀.₂₅Ga₀.₇₅N from interface 1: Al143, 1.9 Å from the defect's centre, with bonds to two N and two O", "note": "With the defect in charge +1, a neighbouring O has moved into the vacant site; O155 has moved onto the site of N122; 4 bonds beyond the defect's own atoms have formed or broken, so the changes include a rearrangement of the stack.", "HSE06": 0.73, "r²SCAN": 0.71, "PBEsol": 0.67}, {"member": "a vacancy of N (built at N65), 6.1 Å into the Al₀.₂₅Ga₀.₇₅N from interface 2: Al83, 2.0 Å from the defect's centre, with bonds to three N", "HSE06": 0.87, "r²SCAN": 0.78, "PBEsol": 0.77}], "agreement": {"margin": 0.1, "all methods": {"on_each_member's_sign": {"agree": 3, "disagree": 0}, "on_each_pair's_order": {"agree": 0, "disagree": 0, "too_close_to_tell": 3}}, "r²SCAN against HSE06": {"on_each_member's_sign": {"agree": 3, "disagree": 0}, "on_each_pair's_order": {"agree": 1, "disagree": 0, "too_close_to_tell": 2}, "mean_difference": -0.0667, "mean_absolute_difference_as_percent_of_the_mean_size": 8.5, "mean_absolute_difference_in_changes_between_members_as_percent_of_their_mean_size": null}, "PBEsol against HSE06": {"on_each_member's_sign": {"agree": 3, "disagree": 0}, "on_each_pair's_order": {"agree": 0, "disagree": 0, "too_close_to_tell": 3}, "mean_difference": -0.08, "mean_absolute_difference_as_percent_of_the_mean_size": 10.2, "mean_absolute_difference_in_changes_between_members_as_percent_of_their_mean_size": null}}}, {"quantity": "the change that the defect makes in an atom's Al 2p binding energy, in eV, with the defect in charge +3", "methods_and_checks": ["XPS binding energies by ΔSCF in VASP 6.6.1, with plane waves to 420 eV and PAW potentials, in the screened hybrid HSE06, the meta-GGA r²SCAN and the GGA PBEsol, each self-consistent. A binding energy is the total energy with one core electron taken from one atom, less the ground state's, with the atoms held. The valence electrons relax about the hole. The hole is spherical and has no spin, and the other core electrons are frozen, so there are no multiplets, spin–orbit splittings, satellites or widths. The structures were relaxed beforehand in our DFT code's HSE06. The runs have the one k-point (¼, ¼, ¼). The electron leaves the cell, and the hole's periodic images are removed by this study's own solution of Komsa and Pasquarello's model, with the layers' calculated optical permittivities. That leaves a lone hole at its nearest interface, with the thick layer on each side going on for ever, and with any layer of under 8.5 Å between them as it is. No layer has free carriers. The defect has the lowest form that a search found near its site, from starts that were built by rule or proposed by learned potentials. It's named as it was built, and its bonds show what it became. Only a few of the added and near atoms have a hole. Most near ones were picked for a bond to an added atom or for the largest change of their potential in our DFT code, so they aren't typical. Each charge has the spin that a search for lower electronic states found in our DFT code, and keeps it with the hole. Of the charges that stayed at the defect, those given are up to three that HSE06 has lowest as the Fermi level crosses the gap of Al₀.₂₅Ga₀.₇₅N, with the one at its top, and the neutral one of a bare O vacancy. None under −4 was tried, and those over +4 only for some impurities and added protons. The defect's own images are removed by that model too, with static permittivities, and its cell is lined up with the clean stack at the far atoms. Each binding energy is calculated as a difference from the same line in a gas, and put on an absolute scale by the measured Al 2p at 79.33 eV in Al(C₅H₇O₂)₃ (as given in Schaaf, Lawrence Berkeley Laboratory preprint LBL-4176, 1975, on an old scale that is probably about 0.2 eV low). A shift uses no measured value. The valence edge of Al₀.₂₅Ga₀.₇₅N is its bulk's, at the layer's middle in the clean stack, in each functional's own bands, and a crystal's includes spin–orbit coupling. Its distance from this cell's last filled level is our DFT code's, with r²SCAN's for PBEsol. A measurement from the Fermi level is higher by that level's height over the edge. Against measurements, this study's HSE06 values (r²SCAN's at metals) were off on average by 0.32 eV (28.4%) in 55 shifts of atoms at interfaces or defects (with the right sign in 50 of the 51 of 0.3 eV or more), 0.33 eV (12.1%) in 16 shifts between layers (with the right sign in 16 of the 16 of 0.3 eV or more) and 0.42 eV (42% of a typical shift of 1 eV) in 38 lines counted from another element's or from a metal's Fermi level. Our marks are 25% with nine right signs in ten for each of the first two groups, and 0.5 eV for the third. By those, the first misses. Without GeO₂'s values, whose miss led us to change Ge's PAW file, the first group was 0.29 eV (26.6%) off, and the first misses. 49 more measured values have no calculated one. A measured peak's assignment to a bonding is itself often inferred, and some were measured on another shell, as Ga's and Ge's 3d. As a test of the frozen core, HSE06's shifts between gas molecules were set against all-electron ΔSCF in PySCF: Al 2p was, on average over 2 shifts, 0.15 eV (12%) off. Each value is one atom's, in one small model, and atoms of one bonding differ by a few tenths of an eV in a glass. The core is frozen but for the hole."], "members": [{"member": "a vacancy of N (built at N92), 4.0 Å into the Al₀.₂₅Ga₀.₇₅N from interface 1: Al108, 2.4 Å from the defect's centre, with bonds to three N", "HSE06": 1.9, "r²SCAN": 1.74, "PBEsol": 1.64}, {"member": "a vacancy of N (built at N122), 1.5 Å into the Al₀.₂₅Ga₀.₇₅N from interface 1: Al143, 1.9 Å from the defect's centre, with bonds to two N and two O", "note": "With the defect in charge +3, a neighbouring O has moved into the vacant site; O181 lies 2.6 Å from its own site in the clean stack; O155 has moved onto the site of N122; 10 bonds beyond the defect's own atoms have formed or broken, so the changes include a rearrangement of the stack.", "HSE06": 1.51, "r²SCAN": 1.48, "PBEsol": 1.41}, {"member": "a vacancy of N (built at N65), 6.1 Å into the Al₀.₂₅Ga₀.₇₅N from interface 2: Al83, 2.4 Å from the defect's centre, with bonds to three N", "HSE06": 1.94, "r²SCAN": 1.81, "PBEsol": 1.71}], "agreement": {"margin": 0.1, "all methods": {"on_each_member's_sign": {"agree": 3, "disagree": 0}, "on_each_pair's_order": {"agree": 2, "disagree": 0, "too_close_to_tell": 1}}, "r²SCAN against HSE06": {"on_each_member's_sign": {"agree": 3, "disagree": 0}, "on_each_pair's_order": {"agree": 2, "disagree": 0, "too_close_to_tell": 1}, "mean_difference": -0.107, "mean_absolute_difference_as_percent_of_the_mean_size": 6.0, "mean_absolute_difference_in_changes_between_members_as_percent_of_their_mean_size": 30.2}, "PBEsol against HSE06": {"on_each_member's_sign": {"agree": 3, "disagree": 0}, "on_each_pair's_order": {"agree": 2, "disagree": 0, "too_close_to_tell": 1}, "mean_difference": -0.197, "mean_absolute_difference_as_percent_of_the_mean_size": 11.0, "mean_absolute_difference_in_changes_between_members_as_percent_of_their_mean_size": 37.2}}}, {"quantity": "the change that the defect makes in an atom's Ga 2p binding energy, in eV, with the defect in charge −1", "methods_and_checks": ["XPS binding energies by ΔSCF in VASP 6.6.1, with plane waves to 420 eV and PAW potentials, in the screened hybrid HSE06, the meta-GGA r²SCAN and the GGA PBEsol, each self-consistent. A binding energy is the total energy with one core electron taken from one atom, less the ground state's, with the atoms held. The valence electrons relax about the hole. The hole is spherical and has no spin, and the other core electrons are frozen, so there are no multiplets, spin–orbit splittings, satellites or widths. The structures were relaxed beforehand in our DFT code's HSE06. The runs have the one k-point (¼, ¼, ¼). The electron leaves the cell, and the hole's periodic images are removed by this study's own solution of Komsa and Pasquarello's model, with the layers' calculated optical permittivities. That leaves a lone hole at its nearest interface, with the thick layer on each side going on for ever, and with any layer of under 8.5 Å between them as it is. No layer has free carriers. The defect has the lowest form that a search found near its site, from starts that were built by rule or proposed by learned potentials. It's named as it was built, and its bonds show what it became. Only a few of the added and near atoms have a hole. Most near ones were picked for a bond to an added atom or for the largest change of their potential in our DFT code, so they aren't typical. Each charge has the spin that a search for lower electronic states found in our DFT code, and keeps it with the hole. Of the charges that stayed at the defect, those given are up to three that HSE06 has lowest as the Fermi level crosses the gap of Al₀.₂₅Ga₀.₇₅N, with the one at its top, and the neutral one of a bare O vacancy. None under −4 was tried, and those over +4 only for some impurities and added protons. The defect's own images are removed by that model too, with static permittivities, and its cell is lined up with the clean stack at the far atoms. Each binding energy is calculated as a difference from the same line in a gas. A shift uses no measured value. The valence edge of Al₀.₂₅Ga₀.₇₅N is its bulk's, at the layer's middle in the clean stack, in each functional's own bands, and a crystal's includes spin–orbit coupling. Its distance from this cell's last filled level is our DFT code's, with r²SCAN's for PBEsol. A measurement from the Fermi level is higher by that level's height over the edge. Against measurements, this study's HSE06 values (r²SCAN's at metals) were off on average by 0.32 eV (28.4%) in 55 shifts of atoms at interfaces or defects (with the right sign in 50 of the 51 of 0.3 eV or more), 0.33 eV (12.1%) in 16 shifts between layers (with the right sign in 16 of the 16 of 0.3 eV or more) and 0.42 eV (42% of a typical shift of 1 eV) in 38 lines counted from another element's or from a metal's Fermi level. Our marks are 25% with nine right signs in ten for each of the first two groups, and 0.5 eV for the third. By those, the first misses. Without GeO₂'s values, whose miss led us to change Ge's PAW file, the first group was 0.29 eV (26.6%) off, and the first misses. 49 more measured values have no calculated one. A measured peak's assignment to a bonding is itself often inferred, and some were measured on another shell, as Ga's and Ge's 3d. Of the shifts in the first two groups, Ga's 6 were 0.39 eV (55%) off, too small. As a test of the frozen core, HSE06's shifts between gas molecules were set against all-electron ΔSCF in PySCF: Ga 2p was, on average over 2 shifts, 0.08 eV (5%) too large. Each value is one atom's, in one small model, and atoms of one bonding differ by a few tenths of an eV in a glass. The core is frozen but for the hole."], "members": [{"member": "a vacancy of N (built at N92), 4.0 Å into the Al₀.₂₅Ga₀.₇₅N from interface 1: Ga107, 1.8 Å from the defect's centre, with bonds to three N and one Al", "HSE06": -1.14, "r²SCAN": -1.14, "PBEsol": -1.06}, {"member": "a vacancy of N (built at N65), 6.1 Å into the Al₀.₂₅Ga₀.₇₅N from interface 2: Ga76, 1.8 Å from the defect's centre, with bonds to three N and one Ga", "HSE06": -0.91, "r²SCAN": -0.91, "PBEsol": -0.84}], "agreement": {"margin": 0.1, "all methods": {"on_each_member's_sign": {"agree": 2, "disagree": 0}, "on_each_pair's_order": {"agree": 1, "disagree": 0}}, "r²SCAN against HSE06": {"on_each_member's_sign": {"agree": 2, "disagree": 0}, "on_each_pair's_order": {"agree": 1, "disagree": 0}, "mean_difference": 0.0, "mean_absolute_difference_as_percent_of_the_mean_size": 0.0, "mean_absolute_difference_in_changes_between_members_as_percent_of_their_mean_size": 0.0}, "PBEsol against HSE06": {"on_each_member's_sign": {"agree": 2, "disagree": 0}, "on_each_pair's_order": {"agree": 1, "disagree": 0}, "mean_difference": 0.075, "mean_absolute_difference_as_percent_of_the_mean_size": 7.3, "mean_absolute_difference_in_changes_between_members_as_percent_of_their_mean_size": 4.3}}}, {"quantity": "the change that the defect makes in an atom's Ga 2p binding energy, in eV, with the defect in charge +1", "methods_and_checks": ["XPS binding energies by ΔSCF in VASP 6.6.1, with plane waves to 420 eV and PAW potentials, in the screened hybrid HSE06, the meta-GGA r²SCAN and the GGA PBEsol, each self-consistent. A binding energy is the total energy with one core electron taken from one atom, less the ground state's, with the atoms held. The valence electrons relax about the hole. The hole is spherical and has no spin, and the other core electrons are frozen, so there are no multiplets, spin–orbit splittings, satellites or widths. The structures were relaxed beforehand in our DFT code's HSE06. The runs have the one k-point (¼, ¼, ¼). The electron leaves the cell, and the hole's periodic images are removed by this study's own solution of Komsa and Pasquarello's model, with the layers' calculated optical permittivities. That leaves a lone hole at its nearest interface, with the thick layer on each side going on for ever, and with any layer of under 8.5 Å between them as it is. No layer has free carriers. The defect has the lowest form that a search found near its site, from starts that were built by rule or proposed by learned potentials. It's named as it was built, and its bonds show what it became. Only a few of the added and near atoms have a hole. Most near ones were picked for a bond to an added atom or for the largest change of their potential in our DFT code, so they aren't typical. Each charge has the spin that a search for lower electronic states found in our DFT code, and keeps it with the hole. Of the charges that stayed at the defect, those given are up to three that HSE06 has lowest as the Fermi level crosses the gap of Al₀.₂₅Ga₀.₇₅N, with the one at its top, and the neutral one of a bare O vacancy. None under −4 was tried, and those over +4 only for some impurities and added protons. The defect's own images are removed by that model too, with static permittivities, and its cell is lined up with the clean stack at the far atoms. Each binding energy is calculated as a difference from the same line in a gas. A shift uses no measured value. The valence edge of Al₀.₂₅Ga₀.₇₅N is its bulk's, at the layer's middle in the clean stack, in each functional's own bands, and a crystal's includes spin–orbit coupling. Its distance from this cell's last filled level is our DFT code's, with r²SCAN's for PBEsol. A measurement from the Fermi level is higher by that level's height over the edge. Against measurements, this study's HSE06 values (r²SCAN's at metals) were off on average by 0.32 eV (28.4%) in 55 shifts of atoms at interfaces or defects (with the right sign in 50 of the 51 of 0.3 eV or more), 0.33 eV (12.1%) in 16 shifts between layers (with the right sign in 16 of the 16 of 0.3 eV or more) and 0.42 eV (42% of a typical shift of 1 eV) in 38 lines counted from another element's or from a metal's Fermi level. Our marks are 25% with nine right signs in ten for each of the first two groups, and 0.5 eV for the third. By those, the first misses. Without GeO₂'s values, whose miss led us to change Ge's PAW file, the first group was 0.29 eV (26.6%) off, and the first misses. 49 more measured values have no calculated one. A measured peak's assignment to a bonding is itself often inferred, and some were measured on another shell, as Ga's and Ge's 3d. Of the shifts in the first two groups, Ga's 6 were 0.39 eV (55%) off, too small. As a test of the frozen core, HSE06's shifts between gas molecules were set against all-electron ΔSCF in PySCF: Ga 2p was, on average over 2 shifts, 0.08 eV (5%) too large. Each value is one atom's, in one small model, and atoms of one bonding differ by a few tenths of an eV in a glass. The core is frozen but for the hole."], "members": [{"member": "a vacancy of N (built at N92), 4.0 Å into the Al₀.₂₅Ga₀.₇₅N from interface 1: Ga107, 1.9 Å from the defect's centre, with bonds to three N", "HSE06": 0.45, "r²SCAN": 0.4, "PBEsol": 0.38}, {"member": "a vacancy of N (built at N122), 1.5 Å into the Al₀.₂₅Ga₀.₇₅N from interface 1: Ga137, 2.0 Å from the defect's centre, with bonds to two N and two O", "note": "With the defect in charge +1, a neighbouring O has moved into the vacant site; O155 has moved onto the site of N122; 4 bonds beyond the defect's own atoms have formed or broken, so the changes include a rearrangement of the stack.", "HSE06": 0.63, "r²SCAN": 0.6, "PBEsol": 0.56}, {"member": "a vacancy of N (built at N65), 6.1 Å into the Al₀.₂₅Ga₀.₇₅N from interface 2: Ga76, 2.0 Å from the defect's centre, with bonds to three N", "HSE06": 0.6, "r²SCAN": 0.53, "PBEsol": 0.5}], "agreement": {"margin": 0.1, "all methods": {"on_each_member's_sign": {"agree": 3, "disagree": 0}, "on_each_pair's_order": {"agree": 2, "disagree": 0, "too_close_to_tell": 1}}, "r²SCAN against HSE06": {"on_each_member's_sign": {"agree": 3, "disagree": 0}, "on_each_pair's_order": {"agree": 2, "disagree": 0, "too_close_to_tell": 1}, "mean_difference": -0.05, "mean_absolute_difference_as_percent_of_the_mean_size": 8.9, "mean_absolute_difference_in_changes_between_members_as_percent_of_their_mean_size": 22.2}, "PBEsol against HSE06": {"on_each_member's_sign": {"agree": 3, "disagree": 0}, "on_each_pair's_order": {"agree": 2, "disagree": 0, "too_close_to_tell": 1}, "mean_difference": -0.08, "mean_absolute_difference_as_percent_of_the_mean_size": 14.3, "mean_absolute_difference_in_changes_between_members_as_percent_of_their_mean_size": 16.7}}}, {"quantity": "the change that the defect makes in an atom's Ga 2p binding energy, in eV, with the defect in charge 0", "methods_and_checks": ["XPS binding energies by ΔSCF in VASP 6.6.1, with plane waves to 420 eV and PAW potentials, in the screened hybrid HSE06, the meta-GGA r²SCAN and the GGA PBEsol, each self-consistent. A binding energy is the total energy with one core electron taken from one atom, less the ground state's, with the atoms held. The valence electrons relax about the hole. The hole is spherical and has no spin, and the other core electrons are frozen, so there are no multiplets, spin–orbit splittings, satellites or widths. The structures were relaxed beforehand in our DFT code's HSE06. The runs have the one k-point (¼, ¼, ¼). The electron leaves the cell, and the hole's periodic images are removed by this study's own solution of Komsa and Pasquarello's model, with the layers' calculated optical permittivities. That leaves a lone hole at its nearest interface, with the thick layer on each side going on for ever, and with any layer of under 8.5 Å between them as it is. No layer has free carriers. The defect has the lowest form that a search found near its site, from starts that were built by rule or proposed by learned potentials. It's named as it was built, and its bonds show what it became. Only a few of the added and near atoms have a hole. Most near ones were picked for a bond to an added atom or for the largest change of their potential in our DFT code, so they aren't typical. Each charge has the spin that a search for lower electronic states found in our DFT code, and keeps it with the hole. Of the charges that stayed at the defect, those given are up to three that HSE06 has lowest as the Fermi level crosses the gap of Al₀.₂₅Ga₀.₇₅N, with the one at its top, and the neutral one of a bare O vacancy. None under −4 was tried, and those over +4 only for some impurities and added protons. The defect's own images are removed by that model too, with static permittivities, and its cell is lined up with the clean stack at the far atoms. Each binding energy is calculated as a difference from the same line in a gas. A shift uses no measured value. The valence edge of Al₀.₂₅Ga₀.₇₅N is its bulk's, at the layer's middle in the clean stack, in each functional's own bands, and a crystal's includes spin–orbit coupling. Its distance from this cell's last filled level is our DFT code's, with r²SCAN's for PBEsol. A measurement from the Fermi level is higher by that level's height over the edge. Against measurements, this study's HSE06 values (r²SCAN's at metals) were off on average by 0.32 eV (28.4%) in 55 shifts of atoms at interfaces or defects (with the right sign in 50 of the 51 of 0.3 eV or more), 0.33 eV (12.1%) in 16 shifts between layers (with the right sign in 16 of the 16 of 0.3 eV or more) and 0.42 eV (42% of a typical shift of 1 eV) in 38 lines counted from another element's or from a metal's Fermi level. Our marks are 25% with nine right signs in ten for each of the first two groups, and 0.5 eV for the third. By those, the first misses. Without GeO₂'s values, whose miss led us to change Ge's PAW file, the first group was 0.29 eV (26.6%) off, and the first misses. 49 more measured values have no calculated one. A measured peak's assignment to a bonding is itself often inferred, and some were measured on another shell, as Ga's and Ge's 3d. Of the shifts in the first two groups, Ga's 6 were 0.39 eV (55%) off, too small. As a test of the frozen core, HSE06's shifts between gas molecules were set against all-electron ΔSCF in PySCF: Ga 2p was, on average over 2 shifts, 0.08 eV (5%) too large. Each value is one atom's, in one small model, and atoms of one bonding differ by a few tenths of an eV in a glass. The core is frozen but for the hole."], "members": [{"member": "a vacancy of N (built at N92), 4.0 Å into the Al₀.₂₅Ga₀.₇₅N from interface 1: Ga107, 1.9 Å from the defect's centre, with bonds to three N", "HSE06": -0.39, "r²SCAN": -0.41, "PBEsol": -0.38}, {"member": "a vacancy of N (built at N65), 6.1 Å into the Al₀.₂₅Ga₀.₇₅N from interface 2: Ga76, 1.9 Å from the defect's centre, with bonds to three N", "HSE06": -0.45, "r²SCAN": -0.47, "PBEsol": -0.44}], "agreement": {"margin": 0.1, "all methods": {"on_each_member's_sign": {"agree": 2, "disagree": 0}, "on_each_pair's_order": {"agree": 0, "disagree": 0, "too_close_to_tell": 1}}, "r²SCAN against HSE06": {"on_each_member's_sign": {"agree": 2, "disagree": 0}, "on_each_pair's_order": {"agree": 0, "disagree": 0, "too_close_to_tell": 1}, "mean_difference": -0.02, "mean_absolute_difference_as_percent_of_the_mean_size": 4.8, "mean_absolute_difference_in_changes_between_members_as_percent_of_their_mean_size": null}, "PBEsol against HSE06": {"on_each_member's_sign": {"agree": 2, "disagree": 0}, "on_each_pair's_order": {"agree": 0, "disagree": 0, "too_close_to_tell": 1}, "mean_difference": 0.01, "mean_absolute_difference_as_percent_of_the_mean_size": 2.4, "mean_absolute_difference_in_changes_between_members_as_percent_of_their_mean_size": null}}}, {"quantity": "the change that the defect makes in an atom's Ga 2p binding energy, in eV, with the defect in charge +3", "methods_and_checks": ["XPS binding energies by ΔSCF in VASP 6.6.1, with plane waves to 420 eV and PAW potentials, in the screened hybrid HSE06, the meta-GGA r²SCAN and the GGA PBEsol, each self-consistent. A binding energy is the total energy with one core electron taken from one atom, less the ground state's, with the atoms held. The valence electrons relax about the hole. The hole is spherical and has no spin, and the other core electrons are frozen, so there are no multiplets, spin–orbit splittings, satellites or widths. The structures were relaxed beforehand in our DFT code's HSE06. The runs have the one k-point (¼, ¼, ¼). The electron leaves the cell, and the hole's periodic images are removed by this study's own solution of Komsa and Pasquarello's model, with the layers' calculated optical permittivities. That leaves a lone hole at its nearest interface, with the thick layer on each side going on for ever, and with any layer of under 8.5 Å between them as it is. No layer has free carriers. The defect has the lowest form that a search found near its site, from starts that were built by rule or proposed by learned potentials. It's named as it was built, and its bonds show what it became. Only a few of the added and near atoms have a hole. Most near ones were picked for a bond to an added atom or for the largest change of their potential in our DFT code, so they aren't typical. Each charge has the spin that a search for lower electronic states found in our DFT code, and keeps it with the hole. Of the charges that stayed at the defect, those given are up to three that HSE06 has lowest as the Fermi level crosses the gap of Al₀.₂₅Ga₀.₇₅N, with the one at its top, and the neutral one of a bare O vacancy. None under −4 was tried, and those over +4 only for some impurities and added protons. The defect's own images are removed by that model too, with static permittivities, and its cell is lined up with the clean stack at the far atoms. Each binding energy is calculated as a difference from the same line in a gas. A shift uses no measured value. The valence edge of Al₀.₂₅Ga₀.₇₅N is its bulk's, at the layer's middle in the clean stack, in each functional's own bands, and a crystal's includes spin–orbit coupling. Its distance from this cell's last filled level is our DFT code's, with r²SCAN's for PBEsol. A measurement from the Fermi level is higher by that level's height over the edge. Against measurements, this study's HSE06 values (r²SCAN's at metals) were off on average by 0.32 eV (28.4%) in 55 shifts of atoms at interfaces or defects (with the right sign in 50 of the 51 of 0.3 eV or more), 0.33 eV (12.1%) in 16 shifts between layers (with the right sign in 16 of the 16 of 0.3 eV or more) and 0.42 eV (42% of a typical shift of 1 eV) in 38 lines counted from another element's or from a metal's Fermi level. Our marks are 25% with nine right signs in ten for each of the first two groups, and 0.5 eV for the third. By those, the first misses. Without GeO₂'s values, whose miss led us to change Ge's PAW file, the first group was 0.29 eV (26.6%) off, and the first misses. 49 more measured values have no calculated one. A measured peak's assignment to a bonding is itself often inferred, and some were measured on another shell, as Ga's and Ge's 3d. Of the shifts in the first two groups, Ga's 6 were 0.39 eV (55%) off, too small. As a test of the frozen core, HSE06's shifts between gas molecules were set against all-electron ΔSCF in PySCF: Ga 2p was, on average over 2 shifts, 0.08 eV (5%) too large. Each value is one atom's, in one small model, and atoms of one bonding differ by a few tenths of an eV in a glass. The core is frozen but for the hole."], "members": [{"member": "a vacancy of N (built at N92), 4.0 Å into the Al₀.₂₅Ga₀.₇₅N from interface 1: Ga107, 2.4 Å from the defect's centre, with bonds to three N", "HSE06": 2.04, "r²SCAN": 1.89, "PBEsol": 1.74}, {"member": "a vacancy of N (built at N122), 1.5 Å into the Al₀.₂₅Ga₀.₇₅N from interface 1: Ga137, 2.1 Å from the defect's centre, with bonds to two N and two O", "note": "With the defect in charge +3, a neighbouring O has moved into the vacant site; O181 lies 2.6 Å from its own site in the clean stack; O155 has moved onto the site of N122; 10 bonds beyond the defect's own atoms have formed or broken, so the changes include a rearrangement of the stack.", "HSE06": 1.79, "r²SCAN": 1.74, "PBEsol": 1.63}, {"member": "a vacancy of N (built at N65), 6.1 Å into the Al₀.₂₅Ga₀.₇₅N from interface 2: Ga76, 2.4 Å from the defect's centre, with bonds to three N", "HSE06": 2.02, "r²SCAN": 1.89}], "agreement": {"margin": 0.1, "all methods": {"on_each_member's_sign": {"agree": 3, "disagree": 0}, "on_each_pair's_order": {"agree": 2, "disagree": 0, "too_close_to_tell": 1}}, "r²SCAN against HSE06": {"on_each_member's_sign": {"agree": 3, "disagree": 0}, "on_each_pair's_order": {"agree": 2, "disagree": 0, "too_close_to_tell": 1}, "mean_difference": -0.11, "mean_absolute_difference_as_percent_of_the_mean_size": 5.6, "mean_absolute_difference_in_changes_between_members_as_percent_of_their_mean_size": 40.0}, "PBEsol against HSE06": {"on_each_member's_sign": {"agree": 2, "disagree": 0}, "on_each_pair's_order": {"agree": 1, "disagree": 0}, "mean_difference": -0.23, "mean_absolute_difference_as_percent_of_the_mean_size": 12.0, "mean_absolute_difference_in_changes_between_members_as_percent_of_their_mean_size": 56.0}}}, {"quantity": "the change that the defect makes in an atom's N 1s binding energy, in eV, with the defect in charge +1", "methods_and_checks": ["XPS binding energies by ΔSCF in VASP 6.6.1, with plane waves to 420 eV and PAW potentials, in the screened hybrid HSE06, the meta-GGA r²SCAN and the GGA PBEsol, each self-consistent. A binding energy is the total energy with one core electron taken from one atom, less the ground state's, with the atoms held. The valence electrons relax about the hole. The hole is spherical and has no spin, and the other core electrons are frozen, so there are no multiplets, spin–orbit splittings, satellites or widths. The structures were relaxed beforehand in our DFT code's HSE06. The runs have the one k-point (¼, ¼, ¼). The electron leaves the cell, and the hole's periodic images are removed by this study's own solution of Komsa and Pasquarello's model, with the layers' calculated optical permittivities. That leaves a lone hole at its nearest interface, with the thick layer on each side going on for ever, and with any layer of under 8.5 Å between them as it is. No layer has free carriers. The defect has the lowest form that a search found near its site, from starts that were built by rule or proposed by learned potentials. It's named as it was built, and its bonds show what it became. Only a few of the added and near atoms have a hole. Most near ones were picked for a bond to an added atom or for the largest change of their potential in our DFT code, so they aren't typical. Each charge has the spin that a search for lower electronic states found in our DFT code, and keeps it with the hole. Of the charges that stayed at the defect, those given are up to three that HSE06 has lowest as the Fermi level crosses the gap of Al₀.₂₅Ga₀.₇₅N, with the one at its top, and the neutral one of a bare O vacancy. None under −4 was tried, and those over +4 only for some impurities and added protons. The defect's own images are removed by that model too, with static permittivities, and its cell is lined up with the clean stack at the far atoms. Each binding energy is calculated as a difference from the same line in a gas, and put on an absolute scale by the measured N 1s at 405.56 eV in NH₃ (as given in Huang, J. Chem. Theory Comput., 20, 7990, 2024). A shift uses no measured value. The valence edge of Al₀.₂₅Ga₀.₇₅N is its bulk's, at the layer's middle in the clean stack, in each functional's own bands, and a crystal's includes spin–orbit coupling. Its distance from this cell's last filled level is our DFT code's, with r²SCAN's for PBEsol. A measurement from the Fermi level is higher by that level's height over the edge. Against measurements, this study's HSE06 values (r²SCAN's at metals) were off on average by 0.32 eV (28.4%) in 55 shifts of atoms at interfaces or defects (with the right sign in 50 of the 51 of 0.3 eV or more), 0.33 eV (12.1%) in 16 shifts between layers (with the right sign in 16 of the 16 of 0.3 eV or more) and 0.42 eV (42% of a typical shift of 1 eV) in 38 lines counted from another element's or from a metal's Fermi level. Our marks are 25% with nine right signs in ten for each of the first two groups, and 0.5 eV for the third. By those, the first misses. Without GeO₂'s values, whose miss led us to change Ge's PAW file, the first group was 0.29 eV (26.6%) off, and the first misses. 49 more measured values have no calculated one. A measured peak's assignment to a bonding is itself often inferred, and some were measured on another shell, as Ga's and Ge's 3d. As a test of the frozen core, HSE06's shifts between gas molecules were set against all-electron ΔSCF in PySCF: N 1s was, on average over 5 shifts, 0.07 eV (2%) off. Each value is one atom's, in one small model, and atoms of one bonding differ by a few tenths of an eV in a glass. The core is frozen but for the hole."], "members": [{"member": "a vacancy of N (built at N92), 4.0 Å into the Al₀.₂₅Ga₀.₇₅N from interface 1: N98, 3.2 Å from the defect's centre, with bonds to two Al and two Ga", "HSE06": 0.35, "r²SCAN": 0.33, "PBEsol": 0.32}, {"member": "a vacancy of N (built at N65), 6.1 Å into the Al₀.₂₅Ga₀.₇₅N from interface 2: N61, 3.2 Å from the defect's centre, with bonds to three Ga and one Al", "HSE06": 0.43, "r²SCAN": 0.41, "PBEsol": 0.38}], "agreement": {"margin": 0.1, "all methods": {"on_each_member's_sign": {"agree": 2, "disagree": 0}, "on_each_pair's_order": {"agree": 0, "disagree": 0, "too_close_to_tell": 1}}, "r²SCAN against HSE06": {"on_each_member's_sign": {"agree": 2, "disagree": 0}, "on_each_pair's_order": {"agree": 0, "disagree": 0, "too_close_to_tell": 1}, "mean_difference": -0.02, "mean_absolute_difference_as_percent_of_the_mean_size": 5.1, "mean_absolute_difference_in_changes_between_members_as_percent_of_their_mean_size": null}, "PBEsol against HSE06": {"on_each_member's_sign": {"agree": 2, "disagree": 0}, "on_each_pair's_order": {"agree": 0, "disagree": 0, "too_close_to_tell": 1}, "mean_difference": -0.04, "mean_absolute_difference_as_percent_of_the_mean_size": 10.3, "mean_absolute_difference_in_changes_between_members_as_percent_of_their_mean_size": null}}}, {"quantity": "the change that the defect makes in an atom's N 1s binding energy, in eV, with the defect in charge 0", "methods_and_checks": ["XPS binding energies by ΔSCF in VASP 6.6.1, with plane waves to 420 eV and PAW potentials, in the screened hybrid HSE06, the meta-GGA r²SCAN and the GGA PBEsol, each self-consistent. A binding energy is the total energy with one core electron taken from one atom, less the ground state's, with the atoms held. The valence electrons relax about the hole. The hole is spherical and has no spin, and the other core electrons are frozen, so there are no multiplets, spin–orbit splittings, satellites or widths. The structures were relaxed beforehand in our DFT code's HSE06. The runs have the one k-point (¼, ¼, ¼). The electron leaves the cell, and the hole's periodic images are removed by this study's own solution of Komsa and Pasquarello's model, with the layers' calculated optical permittivities. That leaves a lone hole at its nearest interface, with the thick layer on each side going on for ever, and with any layer of under 8.5 Å between them as it is. No layer has free carriers. The defect has the lowest form that a search found near its site, from starts that were built by rule or proposed by learned potentials. It's named as it was built, and its bonds show what it became. Only a few of the added and near atoms have a hole. Most near ones were picked for a bond to an added atom or for the largest change of their potential in our DFT code, so they aren't typical. Each charge has the spin that a search for lower electronic states found in our DFT code, and keeps it with the hole. Of the charges that stayed at the defect, those given are up to three that HSE06 has lowest as the Fermi level crosses the gap of Al₀.₂₅Ga₀.₇₅N, with the one at its top, and the neutral one of a bare O vacancy. None under −4 was tried, and those over +4 only for some impurities and added protons. The defect's own images are removed by that model too, with static permittivities, and its cell is lined up with the clean stack at the far atoms. Each binding energy is calculated as a difference from the same line in a gas, and put on an absolute scale by the measured N 1s at 405.56 eV in NH₃ (as given in Huang, J. Chem. Theory Comput., 20, 7990, 2024). A shift uses no measured value. The valence edge of Al₀.₂₅Ga₀.₇₅N is its bulk's, at the layer's middle in the clean stack, in each functional's own bands, and a crystal's includes spin–orbit coupling. Its distance from this cell's last filled level is our DFT code's, with r²SCAN's for PBEsol. A measurement from the Fermi level is higher by that level's height over the edge. Against measurements, this study's HSE06 values (r²SCAN's at metals) were off on average by 0.32 eV (28.4%) in 55 shifts of atoms at interfaces or defects (with the right sign in 50 of the 51 of 0.3 eV or more), 0.33 eV (12.1%) in 16 shifts between layers (with the right sign in 16 of the 16 of 0.3 eV or more) and 0.42 eV (42% of a typical shift of 1 eV) in 38 lines counted from another element's or from a metal's Fermi level. Our marks are 25% with nine right signs in ten for each of the first two groups, and 0.5 eV for the third. By those, the first misses. Without GeO₂'s values, whose miss led us to change Ge's PAW file, the first group was 0.29 eV (26.6%) off, and the first misses. 49 more measured values have no calculated one. A measured peak's assignment to a bonding is itself often inferred, and some were measured on another shell, as Ga's and Ge's 3d. As a test of the frozen core, HSE06's shifts between gas molecules were set against all-electron ΔSCF in PySCF: N 1s was, on average over 5 shifts, 0.07 eV (2%) off. Each value is one atom's, in one small model, and atoms of one bonding differ by a few tenths of an eV in a glass. The core is frozen but for the hole."], "members": [{"member": "a vacancy of N (built at N92), 4.0 Å into the Al₀.₂₅Ga₀.₇₅N from interface 1: N98, 3.2 Å from the defect's centre, with bonds to two Al and two Ga", "HSE06": -0.21, "r²SCAN": -0.21, "PBEsol": -0.2}, {"member": "a vacancy of N (built at N65), 6.1 Å into the Al₀.₂₅Ga₀.₇₅N from interface 2: N61, 3.3 Å from the defect's centre, with bonds to three Ga and one Al", "HSE06": -0.29, "r²SCAN": -0.29, "PBEsol": -0.27}], "agreement": {"margin": 0.1, "all methods": {"on_each_member's_sign": {"agree": 2, "disagree": 0}, "on_each_pair's_order": {"agree": 0, "disagree": 0, "too_close_to_tell": 1}}, "r²SCAN against HSE06": {"on_each_member's_sign": {"agree": 2, "disagree": 0}, "on_each_pair's_order": {"agree": 0, "disagree": 0, "too_close_to_tell": 1}, "mean_difference": 0.0, "mean_absolute_difference_as_percent_of_the_mean_size": 0.0, "mean_absolute_difference_in_changes_between_members_as_percent_of_their_mean_size": null}, "PBEsol against HSE06": {"on_each_member's_sign": {"agree": 2, "disagree": 0}, "on_each_pair's_order": {"agree": 0, "disagree": 0, "too_close_to_tell": 1}, "mean_difference": 0.015, "mean_absolute_difference_as_percent_of_the_mean_size": 6.0, "mean_absolute_difference_in_changes_between_members_as_percent_of_their_mean_size": null}}}, {"quantity": "the change that the defect makes in an atom's N 1s binding energy, in eV, with the defect in charge +3", "methods_and_checks": ["XPS binding energies by ΔSCF in VASP 6.6.1, with plane waves to 420 eV and PAW potentials, in the screened hybrid HSE06, the meta-GGA r²SCAN and the GGA PBEsol, each self-consistent. A binding energy is the total energy with one core electron taken from one atom, less the ground state's, with the atoms held. The valence electrons relax about the hole. The hole is spherical and has no spin, and the other core electrons are frozen, so there are no multiplets, spin–orbit splittings, satellites or widths. The structures were relaxed beforehand in our DFT code's HSE06. The runs have the one k-point (¼, ¼, ¼). The electron leaves the cell, and the hole's periodic images are removed by this study's own solution of Komsa and Pasquarello's model, with the layers' calculated optical permittivities. That leaves a lone hole at its nearest interface, with the thick layer on each side going on for ever, and with any layer of under 8.5 Å between them as it is. No layer has free carriers. The defect has the lowest form that a search found near its site, from starts that were built by rule or proposed by learned potentials. It's named as it was built, and its bonds show what it became. Only a few of the added and near atoms have a hole. Most near ones were picked for a bond to an added atom or for the largest change of their potential in our DFT code, so they aren't typical. Each charge has the spin that a search for lower electronic states found in our DFT code, and keeps it with the hole. Of the charges that stayed at the defect, those given are up to three that HSE06 has lowest as the Fermi level crosses the gap of Al₀.₂₅Ga₀.₇₅N, with the one at its top, and the neutral one of a bare O vacancy. None under −4 was tried, and those over +4 only for some impurities and added protons. The defect's own images are removed by that model too, with static permittivities, and its cell is lined up with the clean stack at the far atoms. Each binding energy is calculated as a difference from the same line in a gas, and put on an absolute scale by the measured N 1s at 405.56 eV in NH₃ (as given in Huang, J. Chem. Theory Comput., 20, 7990, 2024). A shift uses no measured value. The valence edge of Al₀.₂₅Ga₀.₇₅N is its bulk's, at the layer's middle in the clean stack, in each functional's own bands, and a crystal's includes spin–orbit coupling. Its distance from this cell's last filled level is our DFT code's, with r²SCAN's for PBEsol. A measurement from the Fermi level is higher by that level's height over the edge. Against measurements, this study's HSE06 values (r²SCAN's at metals) were off on average by 0.32 eV (28.4%) in 55 shifts of atoms at interfaces or defects (with the right sign in 50 of the 51 of 0.3 eV or more), 0.33 eV (12.1%) in 16 shifts between layers (with the right sign in 16 of the 16 of 0.3 eV or more) and 0.42 eV (42% of a typical shift of 1 eV) in 38 lines counted from another element's or from a metal's Fermi level. Our marks are 25% with nine right signs in ten for each of the first two groups, and 0.5 eV for the third. By those, the first misses. Without GeO₂'s values, whose miss led us to change Ge's PAW file, the first group was 0.29 eV (26.6%) off, and the first misses. 49 more measured values have no calculated one. A measured peak's assignment to a bonding is itself often inferred, and some were measured on another shell, as Ga's and Ge's 3d. As a test of the frozen core, HSE06's shifts between gas molecules were set against all-electron ΔSCF in PySCF: N 1s was, on average over 5 shifts, 0.07 eV (2%) off. Each value is one atom's, in one small model, and atoms of one bonding differ by a few tenths of an eV in a glass. The core is frozen but for the hole."], "members": [{"member": "a vacancy of N (built at N92), 4.0 Å into the Al₀.₂₅Ga₀.₇₅N from interface 1: N98, 3.3 Å from the defect's centre, with bonds to two Al and two Ga", "HSE06": 1.43, "r²SCAN": 1.37, "PBEsol": 1.28}, {"member": "a vacancy of N (built at N65), 6.1 Å into the Al₀.₂₅Ga₀.₇₅N from interface 2: N61, 3.2 Å from the defect's centre, with bonds to three Ga and one Al", "HSE06": 1.38, "r²SCAN": 1.33, "PBEsol": 1.24}], "agreement": {"margin": 0.1, "all methods": {"on_each_member's_sign": {"agree": 2, "disagree": 0}, "on_each_pair's_order": {"agree": 0, "disagree": 0, "too_close_to_tell": 1}}, "r²SCAN against HSE06": {"on_each_member's_sign": {"agree": 2, "disagree": 0}, "on_each_pair's_order": {"agree": 0, "disagree": 0, "too_close_to_tell": 1}, "mean_difference": -0.055, "mean_absolute_difference_as_percent_of_the_mean_size": 3.9, "mean_absolute_difference_in_changes_between_members_as_percent_of_their_mean_size": null}, "PBEsol against HSE06": {"on_each_member's_sign": {"agree": 2, "disagree": 0}, "on_each_pair's_order": {"agree": 0, "disagree": 0, "too_close_to_tell": 1}, "mean_difference": -0.145, "mean_absolute_difference_as_percent_of_the_mean_size": 10.3, "mean_absolute_difference_in_changes_between_members_as_percent_of_their_mean_size": null}}}, {"quantity": "the change that the defect makes in an atom's N 1s binding energy, in eV, with the defect in charge −1", "methods_and_checks": ["XPS binding energies by ΔSCF in VASP 6.6.1, with plane waves to 420 eV and PAW potentials, in the screened hybrid HSE06, the meta-GGA r²SCAN and the GGA PBEsol, each self-consistent. A binding energy is the total energy with one core electron taken from one atom, less the ground state's, with the atoms held. The valence electrons relax about the hole. The hole is spherical and has no spin, and the other core electrons are frozen, so there are no multiplets, spin–orbit splittings, satellites or widths. The structures were relaxed beforehand in our DFT code's HSE06. The runs have the one k-point (¼, ¼, ¼). The electron leaves the cell, and the hole's periodic images are removed by this study's own solution of Komsa and Pasquarello's model, with the layers' calculated optical permittivities. That leaves a lone hole at its nearest interface, with the thick layer on each side going on for ever, and with any layer of under 8.5 Å between them as it is. No layer has free carriers. The defect has the lowest form that a search found near its site, from starts that were built by rule or proposed by learned potentials. It's named as it was built, and its bonds show what it became. Only a few of the added and near atoms have a hole. Most near ones were picked for a bond to an added atom or for the largest change of their potential in our DFT code, so they aren't typical. Each charge has the spin that a search for lower electronic states found in our DFT code, and keeps it with the hole. Of the charges that stayed at the defect, those given are up to three that HSE06 has lowest as the Fermi level crosses the gap of Al₀.₂₅Ga₀.₇₅N, with the one at its top, and the neutral one of a bare O vacancy. None under −4 was tried, and those over +4 only for some impurities and added protons. The defect's own images are removed by that model too, with static permittivities, and its cell is lined up with the clean stack at the far atoms. Each binding energy is calculated as a difference from the same line in a gas, and put on an absolute scale by the measured N 1s at 405.56 eV in NH₃ (as given in Huang, J. Chem. Theory Comput., 20, 7990, 2024). A shift uses no measured value. The valence edge of Al₀.₂₅Ga₀.₇₅N is its bulk's, at the layer's middle in the clean stack, in each functional's own bands, and a crystal's includes spin–orbit coupling. Its distance from this cell's last filled level is our DFT code's, with r²SCAN's for PBEsol. A measurement from the Fermi level is higher by that level's height over the edge. Against measurements, this study's HSE06 values (r²SCAN's at metals) were off on average by 0.32 eV (28.4%) in 55 shifts of atoms at interfaces or defects (with the right sign in 50 of the 51 of 0.3 eV or more), 0.33 eV (12.1%) in 16 shifts between layers (with the right sign in 16 of the 16 of 0.3 eV or more) and 0.42 eV (42% of a typical shift of 1 eV) in 38 lines counted from another element's or from a metal's Fermi level. Our marks are 25% with nine right signs in ten for each of the first two groups, and 0.5 eV for the third. By those, the first misses. Without GeO₂'s values, whose miss led us to change Ge's PAW file, the first group was 0.29 eV (26.6%) off, and the first misses. 49 more measured values have no calculated one. A measured peak's assignment to a bonding is itself often inferred, and some were measured on another shell, as Ga's and Ge's 3d. As a test of the frozen core, HSE06's shifts between gas molecules were set against all-electron ΔSCF in PySCF: N 1s was, on average over 5 shifts, 0.07 eV (2%) off. Each value is one atom's, in one small model, and atoms of one bonding differ by a few tenths of an eV in a glass. The core is frozen but for the hole."], "members": [{"member": "a vacancy of N (built at N92), 4.0 Å into the Al₀.₂₅Ga₀.₇₅N from interface 1: N98, 3.3 Å from the defect's centre, with bonds to two Al and two Ga", "HSE06": -0.78, "r²SCAN": -0.77, "PBEsol": -0.73}, {"member": "a vacancy of N (built at N65), 6.1 Å into the Al₀.₂₅Ga₀.₇₅N from interface 2: N61, 3.1 Å from the defect's centre, with bonds to three Ga and one Al", "HSE06": -0.46, "r²SCAN": -0.46, "PBEsol": -0.43}], "agreement": {"margin": 0.1, "all methods": {"on_each_member's_sign": {"agree": 2, "disagree": 0}, "on_each_pair's_order": {"agree": 1, "disagree": 0}}, "r²SCAN against HSE06": {"on_each_member's_sign": {"agree": 2, "disagree": 0}, "on_each_pair's_order": {"agree": 1, "disagree": 0}, "mean_difference": 0.005, "mean_absolute_difference_as_percent_of_the_mean_size": 0.8, "mean_absolute_difference_in_changes_between_members_as_percent_of_their_mean_size": 3.1}, "PBEsol against HSE06": {"on_each_member's_sign": {"agree": 2, "disagree": 0}, "on_each_pair's_order": {"agree": 1, "disagree": 0}, "mean_difference": 0.04, "mean_absolute_difference_as_percent_of_the_mean_size": 6.5, "mean_absolute_difference_in_changes_between_members_as_percent_of_their_mean_size": 6.3}}}]}